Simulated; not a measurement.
{"subject": "A step of wet etching: the Sn–O bond of Sn(OH)₃–OSn(OH)₂CH₃, attacked in water by H₃PO₄, with 3 further water molecules", "context": "The cluster is a free molecule that stands for one site of a tin-oxo resist, with no lattice to hold it. A metal starts with at most four neighbours here, fewer than it has in many solids, and so may react far more easily than its film. Its levels include its uptake of water, which is taken to be fast, so they aren't like for like with a nonmetal's. It can take up only the case's own few waters, which it shares with any second metal, so it may still have too few. The etchant is met in hot phosphoric acid. Clusters and etchants are crossed systematically, so this needn't be a workable etch, and one step's rate isn't a film's etch rate.", "cluster_smiles": "[CH3][Sn]([OH])([OH])[O:2][Sn:1]([OH])([OH])[OH]", "etchant_smiles": "[OH:3]P(O)(O)=O", "numbered_atoms": "1 is the centre, 2 leaves it, and 3 or an atom like it attacks. Protons on N, O, S and halogens are free to move, so the names are of the starting forms.", "total_charge": 0, "method": {"search": "A learned potential (OrbMol-v2), with a correction for the solvent that we fitted to DFT, searched at random for the complexes, intermediates and saddles, with protons passing directly or by way of the other molecules. It kept only paths on which the named etchant breaks the named bond, though a water may bind the centre too, and which leave the cluster's other bonds whole. So an attack by another of the molecules, on another bond or on a capping group may be faster. It also left out structures with a further bridge to a metal, which can be much lower. Most of that search ran on a quicker network that we taught to copy the potential, which then refined the lowest. A second search tried more of the waters on each metal, and other ways of sharing them and their protons, at the minima and saddles of the likelier paths, and a third did so again at those that then seemed to decide the barrier. DFT converged those that seemed clearly lower, and ωB97M-V chose among them. B3LYP-D4 binds each of a metal's ligands about 10 kJ/mol more weakly than ωB97M-V. That, and its liking for H₃O⁺, were then allowed for in choosing those forms, the paths and the side wells. All structures are closed shells, so no path by way of radicals, or of the solid's own electrons and holes, was searched.", "structures_and_vibrations": "B3LYP-D4 in PySCF, in a C-PCM continuum of water with SMD's radii (but at least 2 Å for metals), then converged the lowest candidates, followed each saddle downhill to both its ends by relaxations in short steps, and gave the vibrations, by differences of its forces. Its basis is def2-SVP on H to F, and def2-TZVP on heavier atoms without the main groups' f functions, with diffuse functions on N, chalcogens and halogens. Every structure, vibration and energy here is from DFT or beyond. ", "energies": "Final energies are single points by PySCF, in the def2-TZVPD basis with density fitting, in SMD's continuum of water at 25 °C, with SMD18's radii for Br and I and at least 2 Å for each metal. Elements past Kr have def2's scalar-relativistic core potentials, and there is no other relativity, no spin–orbit coupling and no counterpoise correction. The second continuum is C-PCM, with 1.2 times the van der Waals radii (1.32 Å for H, and at least 2.4 Å for metals) and no surface tensions. The values in a vacuum are on the same structures. There most ions with two or more negative charges don't bind their last electrons, which only the basis holds in. CCSD(T) is a composite estimate of its basis limit in a vacuum, with ωB97M-V's solvation energy added: Hartree–Fock in quadruple zeta, MP2's correlation extrapolated from triple and quadruple zeta (both by PySCF), and Psi4's DLPNO-CCSD(T) less its local MP2 in triple zeta, with its normal cut-offs, but for a tight one on pairs and looser ones on triples. The bases are jun-cc-pV(n+d)Z for H, B to F and Al to Cl, cc-pwCVnZ for the d block, and aug-cc-pwCVnZ less its highest diffuse shell for the heavier p block, with core potentials from Cu on. The d block's outer cores and the heavier p block's d shells are correlated, and other cores are frozen. On 14 small reactions of ours, the local approximation was 0.014 eV (0.6% of their mean size) from canonical CCSD(T) on average, and at most 0.04 eV (3%), and bound every complex a little too weakly.", "charges_and_bond_orders": "Charges, Wiberg's bond orders (both in intrinsic atomic orbitals) and frontier levels are ωB97M-V's in SMD. Atoms are numbered by their lines in that point's own structure, and angles are in degrees.", "free_energies": "A free energy adds to each method's energy the zero-point and thermal terms of a rigid rotor and harmonic oscillator, with Grimme's free-rotor entropy for soft modes, at 1 mol/L. Each state is the lowest arrangement that was found for it, with no symmetry number or entropy of conformers, so values are for one bond. Changes of conformer and of hydrogen bonds, the moves of protons away from an intermediate's centre or within the reactants' and products' complexes, and a metal's uptake of water are all taken to be fast.", "barriers_and_rates": "The barrier is the largest rise in free energy along the path, from the separate reactants, their complex, or any intermediate that is reached before that rise's top. B3LYP-D4, with estimated thermal terms, judges which minima off the path are so reached. But where such a minimum seemed deep enough to raise the barrier, and its way in lay within about 30 kJ/mol of that top, ωB97M-V at 25 °C settles it for all methods. Every method's barrier is along the path that is lowest by ωB97M-V, which needn't be its own lowest. Rates are Eyring's, with no tunnelling or recrossing. The continuum is that of pure water at 25 °C at every temperature, which is a rough stand-in for a hot or concentrated bath, and its own entropy is counted in the energy. Bringing molecules together costs a gas's entropy here, so a barrier from the separate reactants probably grows too fast with temperature, by roughly 15 kJ/mol in 100 K, and these rates give no reliable activation energy."}, "known_errors": "These calculations missed their check against measurements, in every method. On 31 measured rates of molecules in water, ωB97M-V's barriers are 13 kJ/mol (17%) off on average, which is over a hundredfold in rate. It orders 49 of 53 clearly different pairs of molecules' rates rightly, but its differences are about as far off as the measured ones are large. Against 19 etch rates of Si, Ge and their compounds, each taken as one site's barrier, it's 27 kJ/mol (30%) off, and orders only 16 of 21 clear pairs rightly, so it doesn't predict selectivities. Its 22 activation energies are 30 kJ/mol (51%) too low on average. No molecule tested an oxidation, fluoride's attack on Si, or any bond of Si or Ge but Si–O, and nothing tested HfO₂, ZrO₂, a low-k film or any III–V compound but AlN. For metals, ωB97M-V's barriers are 15 kJ/mol (29%) too low on average for eight exchanges on dissolved Al and Ga. Against nine etch rates of metals' oxides they are 44 (54%) too low, and order only 8 of 14 clear pairs rightly. In our own tests, three new searches in place of the one, with an earlier and less thorough way of following them up, moved 102 barriers by 4 kJ/mol (6%) on average, 13 of them by over 10, and by at most 26. Converging and vibrating the structures again in a triple-zeta basis on every atom moved 21 smaller cases' barriers by 1.2 kJ/mol (1.4%) on average, and by at most 4. The forces leave out the grid's response. Adding it, on a finer grid, moved 34 structures' free energies by 0.3 kJ/mol on average (0.4% of a typical barrier), and by at most 3.", "separate_reactants": {"about": "The zero of every level is the cluster alone at 1 mol/L, and the etchant together with its waters at 1 mol/L, each in the continuum. Its metal has taken up no more water there, so the other levels include any that it then binds.", "cluster": {"centre": "Sn6", "centre's_charge": 2.01, "centre's_neighbours": [{"atoms": "Sn6–O5", "group": "O(Sn), which leaves", "length_ang": 1.967, "bond_order": 0.71, "charge": -1.04, "hydrogen_bonds_accepted": 0}, {"atoms": "Sn6–O7", "group": "OH", "length_ang": 1.985, "bond_order": 0.7, "charge": -0.94, "hydrogen_bonds_accepted": 0, "angle_from_the_leaving_atom": 109}, {"atoms": "Sn6–O8", "group": "OH", "length_ang": 1.983, "bond_order": 0.7, "charge": -0.92, "hydrogen_bonds_accepted": 0, "angle_from_the_leaving_atom": 112}, {"atoms": "Sn6–O9", "group": "OH", "length_ang": 1.981, "bond_order": 0.7, "charge": -0.92, "hydrogen_bonds_accepted": 0, "angle_from_the_leaving_atom": 113}], "highest_filled_eV": -10.834, "lowest_empty_eV": -0.258}, "etchant_with_its_waters": {"molecules": "H₃PO₄ + 3 H₂O", "highest_filled_eV": -11.023, "imaginary_modes_counted_as_real_per_cm": ["14i"]}}, "mechanism": "binding first: the metal takes a new group, beside its waters or in place of one, and the bond breaks afterwards", "lowest_path_found": [{"point": "the reactants' complex", "molecules": "Sn₂CH₁₅O₉⁺ + H₂PO₄⁻", "free_energy_at_25_C_kJ_per_mol": {"ωB97M-V": -61.4, "PBE0-D3(BJ)": -55.7, "r²SCAN-D4": -75.7, "LC-ωPBE-D3(BJ)": -60.7, "ωB97M-V in C-PCM": -57.9}, "energy_without_thermal_terms_by_ωB97M-V_kJ_per_mol": -153.0, "centre": "Sn6", "centre's_charge": 1.97, "centre's_neighbours": [{"atoms": "Sn6–O5", "group": "OH(Sn), which leaves", "length_ang": 2.108, "bond_order": 0.43, "charge": -0.86, "hydrogen_bonds_accepted": 0}, {"atoms": "Sn6–O7", "group": "OH₂", "length_ang": 2.226, "bond_order": 0.33, "charge": -0.72, "hydrogen_bonds_accepted": 0, "angle_from_the_leaving_atom": 86}, {"atoms": "Sn6–O8", "group": "OH", "length_ang": 2.034, "bond_order": 0.57, "charge": -0.89, "hydrogen_bonds_accepted": 1, "angle_from_the_leaving_atom": 89}, {"atoms": "Sn6–O9", "group": "OH", "length_ang": 2.017, "bond_order": 0.62, "charge": -0.95, "hydrogen_bonds_accepted": 0, "angle_from_the_leaving_atom": 163}, {"atoms": "Sn6–O15", "group": "OH₂", "length_ang": 2.18, "bond_order": 0.36, "charge": -0.73, "hydrogen_bonds_accepted": 0, "angle_from_the_leaving_atom": 80}, {"atoms": "Sn6–O17", "group": "OH", "length_ang": 2.032, "bond_order": 0.57, "charge": -0.88, "hydrogen_bonds_accepted": 1, "angle_from_the_leaving_atom": 94}]}, {"point": "saddle 1", "what": "Between the two ends of its descents, Sn6–O14 forms.", "unstable_mode_per_cm": "65i", "that_mode_mostly_changes": ["Sn6–O14"], "free_energy_at_25_C_kJ_per_mol": {"ωB97M-V": -34.9, "PBE0-D3(BJ)": -24.6, "r²SCAN-D4": -48.7, "LC-ωPBE-D3(BJ)": -31.8, "ωB97M-V in C-PCM": -40.6}, "energy_without_thermal_terms_by_ωB97M-V_kJ_per_mol": -122.2, "centre": "Sn6", "centre's_charge": 1.97, "centre's_neighbours": [{"atoms": "Sn6–O5", "group": "OH(Sn), which leaves", "length_ang": 2.133, "bond_order": 0.41, "charge": -0.85, "hydrogen_bonds_accepted": 0}, {"atoms": "Sn6–O7", "group": "OH", "length_ang": 2.002, "bond_order": 0.66, "charge": -0.93, "hydrogen_bonds_accepted": 0, "angle_from_the_leaving_atom": 88}, {"atoms": "Sn6–O8", "group": "OH", "length_ang": 2.06, "bond_order": 0.52, "charge": -0.83, "hydrogen_bonds_accepted": 2, "angle_from_the_leaving_atom": 85}, {"atoms": "Sn6–O9", "group": "OH", "length_ang": 2.021, "bond_order": 0.64, "charge": -0.94, "hydrogen_bonds_accepted": 0, "angle_from_the_leaving_atom": 169}, {"atoms": "Sn6–O14", "group": "O(P)", "length_ang": 3.01, "bond_order": 0.07, "charge": -1.06, "hydrogen_bonds_accepted": 1, "angle_from_the_leaving_atom": 58}, {"atoms": "Sn6–O17", "group": "OH", "length_ang": 2.024, "bond_order": 0.57, "charge": -0.88, "hydrogen_bonds_accepted": 1, "angle_from_the_leaving_atom": 88}], "other_imaginary_modes_counted_as_real_per_cm": ["7i"]}, {"point": "intermediate 1", "what": "an intermediate with the bond whole, and a new group other than water on the metal", "molecules": "Sn₂CH₁₅PO₁₂ + H₂O", "free_energy_at_25_C_kJ_per_mol": {"ωB97M-V": -87.1, "PBE0-D3(BJ)": -78.1, "r²SCAN-D4": -98.7, "LC-ωPBE-D3(BJ)": -86.9, "ωB97M-V in C-PCM": -84.2}, "energy_without_thermal_terms_by_ωB97M-V_kJ_per_mol": -176.2, "centre": "Sn6", "centre's_charge": 1.95, "centre's_neighbours": [{"atoms": "Sn6–O5", "group": "OH(Sn), which leaves", "length_ang": 2.155, "bond_order": 0.38, "charge": -0.86, "hydrogen_bonds_accepted": 0}, {"atoms": "Sn6–O7", "group": "OH", "length_ang": 2.024, "bond_order": 0.6, "charge": -0.96, "hydrogen_bonds_accepted": 0, "angle_from_the_leaving_atom": 90}, {"atoms": "Sn6–O8", "group": "OH₂", "length_ang": 2.234, "bond_order": 0.33, "charge": -0.74, "hydrogen_bonds_accepted": 0, "angle_from_the_leaving_atom": 85}, {"atoms": "Sn6–O9", "group": "OH", "length_ang": 2.02, "bond_order": 0.61, "charge": -0.96, "hydrogen_bonds_accepted": 0, "angle_from_the_leaving_atom": 174}, {"atoms": "Sn6–O14", "group": "O(P)", "length_ang": 2.089, "bond_order": 0.46, "charge": -1.02, "hydrogen_bonds_accepted": 0, "angle_from_the_leaving_atom": 88}, {"atoms": "Sn6–O17", "group": "OH", "length_ang": 2.061, "bond_order": 0.52, "charge": -0.89, "hydrogen_bonds_accepted": 1, "angle_from_the_leaving_atom": 85}]}, {"point": "held point 1", "what": "No clearly lower saddle was found for this part, in which Sn6–O5 breaks. So B3LYP-D4 held that bond at a series of lengths, and relaxed each structure from its neighbour, starting from an arrangement that the learned potential had searched for. This is that scan's highest point.", "scan's_lengths_ang": [2.19, 2.33, 2.49, 2.65, 2.81, 2.97, 3.14, 3.3], "scan's_B3LYP-D4_energies_above_a_minimum_with_the_bond_whole_kJ_per_mol": [9.8, 10.4, 16.1, 23.3, 29.7, 34.7, 36.9, 36.9], "free_energy_at_25_C_kJ_per_mol": {"ωB97M-V": -42.9, "PBE0-D3(BJ)": -41.3, "r²SCAN-D4": -57.4, "LC-ωPBE-D3(BJ)": -43.7, "ωB97M-V in C-PCM": -37.9}, "energy_without_thermal_terms_by_ωB97M-V_kJ_per_mol": -134.5, "centre": "Sn6", "centre's_charge": 1.98, "centre's_neighbours": [{"atoms": "Sn6–O5", "group": "OH(Sn), which leaves", "length_ang": 3.301, "bond_order": 0.03, "charge": -0.92, "hydrogen_bonds_accepted": 0}, {"atoms": "Sn6–O7", "group": "OH", "length_ang": 2.013, "bond_order": 0.64, "charge": -0.94, "hydrogen_bonds_accepted": 0, "angle_from_the_leaving_atom": 81}, {"atoms": "Sn6–O8", "group": "OH₂", "length_ang": 2.154, "bond_order": 0.4, "charge": -0.74, "hydrogen_bonds_accepted": 0, "angle_from_the_leaving_atom": 91}, {"atoms": "Sn6–O9", "group": "OH", "length_ang": 2.005, "bond_order": 0.64, "charge": -0.89, "hydrogen_bonds_accepted": 1, "angle_from_the_leaving_atom": 163}, {"atoms": "Sn6–O14", "group": "O(P)", "length_ang": 2.04, "bond_order": 0.52, "charge": -0.99, "hydrogen_bonds_accepted": 1, "angle_from_the_leaving_atom": 57}, {"atoms": "Sn6–O17", "group": "OH", "length_ang": 2.017, "bond_order": 0.62, "charge": -0.86, "hydrogen_bonds_accepted": 1, "angle_from_the_leaving_atom": 76}]}, {"point": "the products' complex", "molecules": "SnH₈PO₉⁻ + SnCH₉O₄⁺", "free_energy_at_25_C_kJ_per_mol": {"ωB97M-V": -80.8, "PBE0-D3(BJ)": -70.1, "r²SCAN-D4": -94.3, "LC-ωPBE-D3(BJ)": -80.1, "ωB97M-V in C-PCM": -91.0}, "energy_without_thermal_terms_by_ωB97M-V_kJ_per_mol": -168.8, "centre": "Sn6", "centre's_charge": 1.95, "centre's_neighbours": [{"atoms": "Sn6–O5", "group": "OH(Sn), which leaves", "length_ang": 6.176, "bond_order": 0, "charge": -0.94, "hydrogen_bonds_accepted": 0}, {"atoms": "Sn6–O7", "group": "OH", "length_ang": 2.05, "bond_order": 0.53, "charge": -0.87, "hydrogen_bonds_accepted": 1}, {"atoms": "Sn6–O8", "group": "OH", "length_ang": 2.028, "bond_order": 0.61, "charge": -0.96, "hydrogen_bonds_accepted": 0}, {"atoms": "Sn6–O9", "group": "OH", "length_ang": 2.069, "bond_order": 0.52, "charge": -0.9, "hydrogen_bonds_accepted": 1}, {"atoms": "Sn6–O14", "group": "O(P)", "length_ang": 2.159, "bond_order": 0.38, "charge": -0.99, "hydrogen_bonds_accepted": 0}, {"atoms": "Sn6–O15", "group": "OH", "length_ang": 2.076, "bond_order": 0.51, "charge": -0.89, "hydrogen_bonds_accepted": 1}, {"atoms": "Sn6–O17", "group": "OH₂", "length_ang": 2.192, "bond_order": 0.34, "charge": -0.72, "hydrogen_bonds_accepted": 0}]}], "barrier": {"at_25_C_kJ_per_mol": {"ωB97M-V": 44.1, "PBE0-D3(BJ)": 36.9, "r²SCAN-D4": 41.3, "LC-ωPBE-D3(BJ)": 43.2, "ωB97M-V in C-PCM": 51.1}, "range_over_the_methods_kJ_per_mol": 14.2, "that_range_as_percent_of_ωB97M-V's_barrier": 32, "by_ωB97M-V_it_runs": "from intermediate 1 to held point 1", "its_parts_by_ωB97M-V_kJ_per_mol": {"energy_in_a_vacuum": 3.3, "the_continuum": 38.4, "zero_point_energy": 1.2, "thermal_enthalpy": -3.1, "minus_T_times_entropy": 4.4}, "the_same_rise_by_the_structures'_B3LYP-D4_kJ_per_mol": 39.4}, "rates": [{"celsius": 25, "barrier_by_ωB97M-V_kJ_per_mol": 44.1, "log10_of_the_rate_per_second_with_1_mol_per_L_of_etchant": {"ωB97M-V": 5.1, "PBE0-D3(BJ)": 6.3, "r²SCAN-D4": 5.6, "LC-ωPBE-D3(BJ)": 5.2, "ωB97M-V in C-PCM": 3.8}}, {"celsius": 80, "barrier_by_ωB97M-V_kJ_per_mol": 44.9, "log10_of_the_rate_per_second_with_1_mol_per_L_of_etchant": {"ωB97M-V": 6.2, "PBE0-D3(BJ)": 7.3, "r²SCAN-D4": 6.6, "LC-ωPBE-D3(BJ)": 6.4, "ωB97M-V in C-PCM": 5.2}}, {"celsius": 160, "barrier_by_ωB97M-V_kJ_per_mol": 46.1, "log10_of_the_rate_per_second_with_1_mol_per_L_of_etchant": {"ωB97M-V": 7.4, "PBE0-D3(BJ)": 8.3, "r²SCAN-D4": 7.7, "LC-ωPBE-D3(BJ)": 7.5, "ωB97M-V in C-PCM": 6.5}}], "another_path": {"mechanism": "binding first: the metal takes a new group, beside its waters or in place of one, and the bond breaks afterwards", "points": ["the reactants' complex", {"point": "saddle 2", "what": "Between the two ends of its descents, Sn6–O14 forms.", "unstable_mode_per_cm": "87i", "that_mode_mostly_changes": ["Sn6–O14"], "free_energy_at_25_C_kJ_per_mol": {"ωB97M-V": -28.4, "PBE0-D3(BJ)": -16.4, "r²SCAN-D4": -40.3, "LC-ωPBE-D3(BJ)": -24.2, "ωB97M-V in C-PCM": -29.5}, "energy_without_thermal_terms_by_ωB97M-V_kJ_per_mol": -120.0, "centre": "Sn6", "centre's_charge": 1.97, "centre's_neighbours": [{"atoms": "Sn6–O5", "group": "OH(Sn), which leaves", "length_ang": 2.14, "bond_order": 0.41, "charge": -0.85, "hydrogen_bonds_accepted": 0}, {"atoms": "Sn6–O7", "group": "OH", "length_ang": 2.005, "bond_order": 0.65, "charge": -0.92, "hydrogen_bonds_accepted": 0, "angle_from_the_leaving_atom": 87}, {"atoms": "Sn6–O8", "group": "OH", "length_ang": 2.052, "bond_order": 0.53, "charge": -0.84, "hydrogen_bonds_accepted": 2, "angle_from_the_leaving_atom": 83}, {"atoms": "Sn6–O9", "group": "OH", "length_ang": 2.017, "bond_order": 0.64, "charge": -0.94, "hydrogen_bonds_accepted": 0, "angle_from_the_leaving_atom": 170}, {"atoms": "Sn6–O14", "group": "OH(P)", "length_ang": 2.977, "bond_order": 0.06, "charge": -0.85, "hydrogen_bonds_accepted": 0, "angle_from_the_leaving_atom": 81}, {"atoms": "Sn6–O17", "group": "OH", "length_ang": 2.02, "bond_order": 0.58, "charge": -0.87, "hydrogen_bonds_accepted": 1, "angle_from_the_leaving_atom": 88}]}, {"point": "intermediate 2", "what": "an intermediate with the bond whole, and a new group other than water on the metal", "molecules": "Sn₂CH₁₅PO₁₂ + H₂O", "free_energy_at_25_C_kJ_per_mol": {"ωB97M-V": -44.7, "PBE0-D3(BJ)": -39.5, "r²SCAN-D4": -61.1, "LC-ωPBE-D3(BJ)": -43.5, "ωB97M-V in C-PCM": -42.7}, "energy_without_thermal_terms_by_ωB97M-V_kJ_per_mol": -132.0, "centre": "Sn6", "centre's_charge": 1.96, "centre's_neighbours": [{"atoms": "Sn6–O5", "group": "OH(Sn), which leaves", "length_ang": 2.162, "bond_order": 0.38, "charge": -0.83, "hydrogen_bonds_accepted": 0}, {"atoms": "Sn6–O7", "group": "OH", "length_ang": 2.008, "bond_order": 0.64, "charge": -0.94, "hydrogen_bonds_accepted": 0, "angle_from_the_leaving_atom": 169}, {"atoms": "Sn6–O8", "group": "OH", "length_ang": 2.036, "bond_order": 0.56, "charge": -0.89, "hydrogen_bonds_accepted": 1, "angle_from_the_leaving_atom": 86}, {"atoms": "Sn6–O9", "group": "OH", "length_ang": 2.032, "bond_order": 0.59, "charge": -0.9, "hydrogen_bonds_accepted": 1, "angle_from_the_leaving_atom": 89}, {"atoms": "Sn6–O12", "group": "OH(P)", "length_ang": 2.255, "bond_order": 0.3, "charge": -0.84, "hydrogen_bonds_accepted": 0, "angle_from_the_leaving_atom": 81}, {"atoms": "Sn6–O17", "group": "OH₂", "length_ang": 2.148, "bond_order": 0.4, "charge": -0.74, "hydrogen_bonds_accepted": 0, "angle_from_the_leaving_atom": 87}]}, {"point": "saddle 3", "what": "Between the two ends of its descents, H27 moves from O12 to O16 and H31 moves from O16 to O9.", "unstable_mode_per_cm": "690i", "that_mode_mostly_changes": ["O12–H27", "O16–H27"], "free_energy_at_25_C_kJ_per_mol": {"ωB97M-V": -40.4, "PBE0-D3(BJ)": -39.0, "r²SCAN-D4": -63.1, "LC-ωPBE-D3(BJ)": -42.6, "ωB97M-V in C-PCM": -36.0}, "energy_without_thermal_terms_by_ωB97M-V_kJ_per_mol": -123.8, "centre": "Sn6", "centre's_charge": 1.96, "centre's_neighbours": [{"atoms": "Sn6–O5", "group": "OH(Sn), which leaves", "length_ang": 2.171, "bond_order": 0.37, "charge": -0.83, "hydrogen_bonds_accepted": 0}, {"atoms": "Sn6–O7", "group": "OH", "length_ang": 2.012, "bond_order": 0.63, "charge": -0.95, "hydrogen_bonds_accepted": 0, "angle_from_the_leaving_atom": 172}, {"atoms": "Sn6–O8", "group": "OH", "length_ang": 2.042, "bond_order": 0.56, "charge": -0.89, "hydrogen_bonds_accepted": 1, "angle_from_the_leaving_atom": 85}, {"atoms": "Sn6–O9", "group": "OH", "length_ang": 2.051, "bond_order": 0.55, "charge": -0.89, "hydrogen_bonds_accepted": 1, "angle_from_the_leaving_atom": 89}, {"atoms": "Sn6–O12", "group": "O(P)", "length_ang": 2.178, "bond_order": 0.37, "charge": -0.91, "hydrogen_bonds_accepted": 1, "angle_from_the_leaving_atom": 82}, {"atoms": "Sn6–O17", "group": "OH₂", "length_ang": 2.151, "bond_order": 0.4, "charge": -0.74, "hydrogen_bonds_accepted": 0, "angle_from_the_leaving_atom": 88}], "other_changing_bonds": [{"atoms": "O9–H31", "length_ang": 1.593, "bond_order": 0.16}, {"atoms": "O12–H27", "length_ang": 1.22, "bond_order": 0.4}, {"atoms": "O16–H27", "length_ang": 1.199, "bond_order": 0.42}]}, "intermediate 1", "held point 1", "the products' complex"], "barrier_at_25_C_kJ_per_mol": {"ωB97M-V": 44.1, "PBE0-D3(BJ)": 39.2, "r²SCAN-D4": 41.3, "LC-ωPBE-D3(BJ)": 43.2, "ωB97M-V in C-PCM": 51.1}}, "other_minima": [{"point": "intermediate 3", "what": "an intermediate with the bond whole, and a new group other than water on the metal", "molecules": "Sn₂CH₁₃PO₁₁ + 2 H₂O", "free_energy_at_25_C_kJ_per_mol": {"ωB97M-V": -84.7, "PBE0-D3(BJ)": -76.6, "r²SCAN-D4": -95.2, "LC-ωPBE-D3(BJ)": -82.9, "ωB97M-V in C-PCM": -89.1}, "energy_without_thermal_terms_by_ωB97M-V_kJ_per_mol": -175.5, "centre": "Sn6", "centre's_charge": 1.95, "centre's_neighbours": [{"atoms": "Sn6–O5", "group": "OH(Sn), which leaves", "length_ang": 2.188, "bond_order": 0.37, "charge": -0.85, "hydrogen_bonds_accepted": 0}, {"atoms": "Sn6–O7", "group": "OH", "length_ang": 2.01, "bond_order": 0.63, "charge": -0.95, "hydrogen_bonds_accepted": 0, "angle_from_the_leaving_atom": 89}, {"atoms": "Sn6–O8", "group": "OH", "length_ang": 2.041, "bond_order": 0.55, "charge": -0.88, "hydrogen_bonds_accepted": 1, "angle_from_the_leaving_atom": 85}, {"atoms": "Sn6–O9", "group": "OH", "length_ang": 2.035, "bond_order": 0.58, "charge": -0.9, "hydrogen_bonds_accepted": 1, "angle_from_the_leaving_atom": 176}, {"atoms": "Sn6–O10", "group": "O(P)", "length_ang": 2.167, "bond_order": 0.38, "charge": -1.01, "hydrogen_bonds_accepted": 1, "angle_from_the_leaving_atom": 87}, {"atoms": "Sn6–O13", "group": "O(P)", "length_ang": 2.197, "bond_order": 0.35, "charge": -1.01, "hydrogen_bonds_accepted": 1, "angle_from_the_leaving_atom": 85}]}, {"point": "intermediate 4", "what": "an intermediate with the bond whole, and a new group other than water on the metal", "molecules": "Sn₂CH₁₅PO₁₂ + H₂O", "free_energy_at_25_C_kJ_per_mol": {"ωB97M-V": -81.0, "PBE0-D3(BJ)": -71.4, "r²SCAN-D4": -93.5, "LC-ωPBE-D3(BJ)": -79.5, "ωB97M-V in C-PCM": -92.2}, "energy_without_thermal_terms_by_ωB97M-V_kJ_per_mol": -170.1, "centre": "Sn6", "centre's_charge": 1.93, "centre's_neighbours": [{"atoms": "Sn6–O5", "group": "O(Sn), which leaves", "length_ang": 2.044, "bond_order": 0.54, "charge": -1.0, "hydrogen_bonds_accepted": 1}, {"atoms": "Sn6–O7", "group": "OH", "length_ang": 2.032, "bond_order": 0.59, "charge": -0.97, "hydrogen_bonds_accepted": 0, "angle_from_the_leaving_atom": 92}, {"atoms": "Sn6–O8", "group": "OH₂", "length_ang": 2.279, "bond_order": 0.29, "charge": -0.74, "hydrogen_bonds_accepted": 0, "angle_from_the_leaving_atom": 87}, {"atoms": "Sn6–O9", "group": "OH", "length_ang": 2.027, "bond_order": 0.6, "charge": -0.96, "hydrogen_bonds_accepted": 0, "angle_from_the_leaving_atom": 173}, {"atoms": "Sn6–O14", "group": "O(P)", "length_ang": 2.153, "bond_order": 0.39, "charge": -1.0, "hydrogen_bonds_accepted": 0, "angle_from_the_leaving_atom": 89}, {"atoms": "Sn6–O17", "group": "OH", "length_ang": 2.072, "bond_order": 0.5, "charge": -0.9, "hydrogen_bonds_accepted": 1, "angle_from_the_leaving_atom": 91}]}], "ways_into_side_wells": [{"from": "intermediate 1", "to": "intermediate 3", "point": "saddle 4", "what": "Between the two ends of its descents, Sn6–O13 forms and H27 moves from O12 to O4.", "unstable_mode_per_cm": "52i", "that_mode_mostly_changes": ["Sn6–O13"], "free_energy_at_25_C_kJ_per_mol": {"ωB97M-V": -57.3, "PBE0-D3(BJ)": -51.2, "r²SCAN-D4": -69.8, "LC-ωPBE-D3(BJ)": -56.3, "ωB97M-V in C-PCM": -67.4}, "energy_without_thermal_terms_by_ωB97M-V_kJ_per_mol": -142.5, "centre": "Sn6", "centre's_charge": 1.97, "centre's_neighbours": [{"atoms": "Sn6–O5", "group": "OH(Sn), which leaves", "length_ang": 2.135, "bond_order": 0.41, "charge": -0.86, "hydrogen_bonds_accepted": 0}, {"atoms": "Sn6–O7", "group": "OH", "length_ang": 1.998, "bond_order": 0.67, "charge": -0.93, "hydrogen_bonds_accepted": 0, "angle_from_the_leaving_atom": 85}, {"atoms": "Sn6–O8", "group": "OH", "length_ang": 2.007, "bond_order": 0.61, "charge": -0.88, "hydrogen_bonds_accepted": 1, "angle_from_the_leaving_atom": 87}, {"atoms": "Sn6–O9", "group": "OH", "length_ang": 2.036, "bond_order": 0.59, "charge": -0.89, "hydrogen_bonds_accepted": 1, "angle_from_the_leaving_atom": 170}, {"atoms": "Sn6–O10", "group": "O(P)", "length_ang": 2.057, "bond_order": 0.48, "charge": -1.0, "hydrogen_bonds_accepted": 0, "angle_from_the_leaving_atom": 86}, {"atoms": "Sn6–O13", "group": "O(P)", "length_ang": 2.887, "bond_order": 0.08, "charge": -1.05, "hydrogen_bonds_accepted": 1, "angle_from_the_leaving_atom": 80}], "other_changing_bonds": [{"atoms": "O4–H27", "length_ang": 1.423, "bond_order": 0.25}, {"atoms": "O12–H27", "length_ang": 1.067, "bond_order": 0.59}]}], "net_reaction": {"about": "That bond's reaction with the neutral reagent, between separate molecules in the continuum with no explicit water, each at 1 mol/L but for water, which is pure. Against eight measured equilibria, ωB97M-V's net reactions are 28 kJ/mol (109%) too favourable for the four in which HF replaces a borate's OH, and 6 (47%) off on average for the rest.", "smiles": "O=P(O)(O)O + [CH3][Sn]([OH])([OH])[O][Sn]([OH])([OH])[OH] >> O=P(O)(O)[O][Sn]([OH])([OH])[OH] + [CH3][Sn]([OH])([OH])[OH]", "free_energy_at_25_C_kJ_per_mol": {"ωB97M-V": -10.6, "PBE0-D3(BJ)": -11.0, "r²SCAN-D4": -8.2, "LC-ωPBE-D3(BJ)": -12.6, "CCSD(T)": -6.1, "ωB97M-V in C-PCM": -0.7}, "energy_without_thermal_terms_by_ωB97M-V_kJ_per_mol": -2.3}, "other_saddles_or_held_points": {"about": "These are the structures' own B3LYP-D4 energies, with no thermal terms, above the reactants' complex. None is on the paths above.", "list": [{"between": ["intermediate 4", "intermediate 1"], "is_a_saddle": true, "energy_kJ_per_mol": -4.6, "changing_bonds_ang": ["O–H 1.25", "O–H 1.17"]}, {"between": ["the reactants' complex", "intermediate 4"], "is_a_saddle": true, "energy_kJ_per_mol": 39.3, "changing_bonds_ang": ["Sn–O 3.23"]}, {"between": ["the products' complex", "intermediate 3"], "is_a_saddle": false, "energy_kJ_per_mol": 47.9, "changing_bonds_ang": ["O–Sn 3.65"]}]}, "starts_in_the_search": 10062, "doubts": ["Some of these results are doubtful; see the notes after them."], "series": ["Sn(OH)–OSn(OH)₂CH₃, with OH or CH₃ on the centre, in which what changes is the number of CH₃ groups on the centre", "Sn(OH)₃–OSn(OH)₂CH₃ with each etchant"], "structures_ang": {"the separate cluster": ["C 1.131 -0.032 -2.903", "Sn -0.026 0.594 -1.240", "O 0.807 1.828 0.129", "O -1.703 1.560 -1.751", "O -0.680 -0.876 -0.050", "Sn -0.523 -1.006 1.907", "O 0.363 0.633 2.590", "O 0.402 -2.670 2.458", "O -2.261 -1.334 2.800", "H 0.543 -0.776 -3.456", "H 2.060 -0.470 -2.515", "H 1.336 0.851 -3.522", "H 1.737 2.027 -0.071", "H -2.238 1.785 -0.972", "H 0.610 1.175 1.798", "H 1.297 -2.720 2.083", "H -2.856 -0.569 2.715"], "the reactants' complex": ["C 0.411 -0.357 3.882", "Sn 0.793 -0.835 1.854", "O -0.078 -2.675 1.490", "O 1.739 1.352 1.666", "O -0.303 -0.095 0.277", "Sn -0.586 -0.709 -1.719", "O 1.407 -1.684 -1.536", "O -2.343 0.315 -1.744", "O -0.831 -1.844 -3.368", "O 0.098 3.295 -1.571", "P -0.949 3.376 -0.369", "O -1.128 4.806 0.013", "O -2.326 2.828 -0.966", "O -0.500 2.418 0.731", "O -1.378 -2.452 -0.676", "O 2.420 -1.482 0.861", "O 0.386 0.891 -2.511", "H 1.378 -0.173 4.368", "H -0.210 0.548 3.882", "H -0.115 -1.208 4.333", "H -0.617 -2.979 2.238", "H 2.460 1.412 1.018", "H 1.409 -2.615 -1.817", "H -2.322 1.854 -1.240", "H -0.678 -1.314 -4.166", "H -0.893 -2.636 0.224", "H -0.455 0.908 0.385", "H 1.013 1.944 1.313", "H 1.885 -1.640 -0.644", "H -1.354 -3.270 -1.201", "H 0.237 2.355 -1.926", "H 3.164 -0.858 0.887", "H -3.052 -0.166 -1.289", "H 1.320 0.690 -2.680"], "saddle 1": ["C 0.884 0.193 3.797", "Sn 1.012 -0.195 1.706", "O -1.123 0.529 1.445", "O 1.522 1.899 1.165", "O 0.783 -0.479 -0.365", "Sn -0.543 -1.475 -1.706", "O 0.971 -1.620 -3.006", "O -1.995 -0.270 -0.879", "O -1.766 -2.087 -3.194", "O -0.310 3.719 -2.885", "P -0.359 2.571 -1.767", "O 0.110 3.232 -0.498", "O -1.913 2.223 -1.696", "O 0.400 1.341 -2.197", "O 2.942 -0.811 1.519", "O 0.142 -2.241 1.836", "O -0.459 -3.098 -0.499", "H 1.904 0.362 4.169", "H 0.265 1.086 3.947", "H 0.433 -0.679 4.289", "H -1.713 0.309 2.184", "H 2.444 2.000 0.873", "H 1.792 -1.280 -2.616", "H -2.047 1.270 -1.402", "H -2.700 -1.968 -2.960", "H -2.883 -0.651 -0.972", "H 0.910 0.366 -0.873", "H 0.944 2.415 0.489", "H -0.112 -2.673 0.945", "H 3.141 -1.074 0.607", "H -0.596 3.427 -3.767", "H 0.714 -2.869 2.307", "H -1.567 0.210 0.599", "H -1.227 -3.684 -0.594"], "intermediate 1": ["C 1.261 -0.176 3.724", "Sn 0.107 -0.562 1.997", "O -1.749 -1.289 1.770", "O -0.815 1.434 1.788", "O 0.752 -0.209 0.102", "Sn 0.028 -0.974 -1.777", "O 1.919 -0.981 -2.498", "O -1.992 -0.773 -0.845", "O -0.827 -1.732 -3.443", "O -1.888 2.936 -2.751", "P -0.907 2.254 -1.666", "O 0.176 3.228 -1.281", "O -1.847 1.829 -0.541", "O -0.318 0.997 -2.373", "O 2.199 1.939 -0.119", "O 0.749 -2.657 1.590", "O 0.139 -2.823 -0.874", "H 2.087 0.477 3.416", "H 0.609 0.323 4.452", "H 1.629 -1.139 4.100", "H -1.799 -2.226 2.022", "H -1.242 1.619 0.875", "H 2.520 -0.500 -1.910", "H -2.131 0.216 -0.728", "H -1.115 -1.017 -4.031", "H 2.920 1.824 -0.756", "H 1.349 0.609 0.014", "H -1.468 1.669 2.469", "H 0.537 -2.834 0.592", "H 1.516 2.500 -0.585", "H -1.420 3.344 -3.499", "H 1.699 -2.821 1.717", "H -2.026 -1.121 0.090", "H -0.650 -3.363 -1.040"], "held point 1": ["C 1.551 -0.824 4.339", "Sn 0.811 -0.488 2.386", "O -1.112 -0.896 1.909", "O 0.284 1.666 2.600", "O 1.938 0.023 0.831", "Sn 0.180 -0.838 -1.828", "O 2.006 -0.761 -2.673", "O -1.608 -0.994 -0.638", "O -1.014 -0.789 -3.439", "O -0.791 3.183 -1.987", "P -0.798 2.159 -0.765", "O -0.334 2.922 0.450", "O -2.153 1.487 -0.676", "O 0.304 1.076 -1.132", "O -1.600 1.826 -4.123", "O 1.165 -2.560 1.608", "O 0.619 -2.601 -0.953", "H 1.072 -0.101 5.012", "H 1.301 -1.855 4.619", "H 2.639 -0.677 4.316", "H -1.703 -0.171 2.170", "H 0.021 2.161 1.737", "H 2.145 0.088 -3.122", "H -2.007 -0.051 -0.672", "H -0.537 -1.104 -4.225", "H -2.561 1.890 -4.233", "H 1.494 0.691 0.271", "H -0.404 1.862 3.258", "H 0.667 -3.265 2.055", "H -1.431 0.880 -3.884", "H -1.110 2.739 -2.832", "H 0.936 -2.618 0.622", "H -1.393 -1.085 0.351", "H 1.423 -2.975 -1.353"], "the products' complex": ["C 2.033 -0.811 1.744", "Sn -0.032 -0.723 2.225", "O -1.889 -0.215 1.616", "O -0.439 -2.590 1.097", "O -0.625 -1.496 3.978", "Sn -0.401 -0.282 -2.073", "O 0.253 -2.051 -1.268", "O -1.185 -1.281 -3.654", "O 1.479 0.199 -2.789", "O 2.160 2.056 -1.125", "P 0.843 2.152 -0.251", "O 1.170 2.678 1.107", "O -0.150 3.137 -0.986", "O 0.191 0.748 -0.270", "O -1.279 1.524 -2.600", "O 0.177 1.349 3.093", "O -2.224 -0.608 -0.899", "H 2.509 -1.449 2.501", "H 2.123 -1.248 0.744", "H 2.437 0.207 1.773", "H -2.093 0.715 1.810", "H -1.363 -2.890 1.105", "H 1.218 -2.129 -1.332", "H -1.725 -0.687 -4.198", "H 1.455 0.446 -3.727", "H -0.669 2.623 -1.713", "H 0.126 -1.815 4.504", "H -1.132 1.719 -3.540", "H 0.549 1.960 2.375", "H -0.179 -2.425 0.105", "H 2.032 1.371 -1.873", "H -0.637 1.762 3.427", "H -2.116 -0.457 0.108", "H -2.617 -1.489 -1.013"], "saddle 2": ["C 0.855 0.060 3.813", "Sn 0.961 -0.175 1.695", "O -1.289 0.190 1.626", "O 1.112 2.028 1.281", "O 0.683 -0.290 -0.385", "Sn -0.667 -1.240 -1.747", "O 0.829 -1.255 -3.081", "O -2.023 0.022 -0.864", "O -1.925 -1.841 -3.205", "O 0.036 3.905 -2.873", "P -0.070 2.608 -2.156", "O 1.117 2.188 -1.302", "O -1.412 2.583 -1.301", "O -0.380 1.366 -3.157", "O 2.921 -0.489 1.237", "O 0.399 -2.316 1.689", "O -0.540 -2.899 -0.602", "H 1.812 -0.267 4.241", "H 0.675 1.121 4.031", "H 0.029 -0.559 4.188", "H -1.801 -0.381 2.222", "H 1.092 2.251 0.295", "H 1.679 -1.094 -2.639", "H -1.693 1.652 -1.056", "H -2.853 -1.766 -2.931", "H -2.937 -0.149 -1.147", "H 0.969 0.573 -0.793", "H 0.411 2.554 1.702", "H 0.006 -2.642 0.800", "H 3.469 -0.406 2.033", "H 0.408 0.951 -3.555", "H 1.137 -2.910 1.908", "H -1.698 0.107 0.711", "H -1.313 -3.481 -0.680"], "intermediate 2": ["C 1.754 3.482 1.662", "Sn 1.405 1.797 0.420", "O 2.398 0.457 1.993", "O 2.625 0.770 -0.819", "O -0.074 0.366 0.759", "Sn -0.141 -1.755 0.344", "O -0.310 -3.615 -0.393", "O 1.462 -1.916 1.589", "O -1.619 -1.944 1.726", "O -2.999 -0.540 -3.224", "P -1.753 -0.195 -2.487", "O -1.744 -1.074 -1.088", "O -0.409 -0.479 -3.106", "O -1.847 1.305 -1.998", "O 0.259 2.499 -1.147", "O -3.832 -1.385 0.334", "O 1.166 -1.375 -1.317", "H 1.108 3.372 2.543", "H 1.498 4.381 1.088", "H 2.813 3.472 1.948", "H 3.368 0.499 1.977", "H 2.668 1.202 -1.688", "H -0.921 -4.138 0.150", "H 2.142 -0.519 1.879", "H -1.477 -1.341 2.474", "H -0.987 1.742 -1.652", "H -2.668 -1.175 -0.641", "H 0.612 -1.047 -2.115", "H -4.352 -2.175 0.121", "H 0.072 3.448 -1.070", "H -3.187 -1.665 1.037", "H -0.947 0.751 0.563", "H 2.098 -2.579 1.276", "H 1.819 -0.628 -1.139"], "saddle 3": ["C 1.742 3.483 1.672", "Sn 1.396 1.801 0.426", "O 2.373 0.447 1.995", "O 2.630 0.783 -0.807", "O -0.093 0.381 0.762", "Sn -0.174 -1.737 0.291", "O -0.309 -3.615 -0.417", "O 1.409 -1.906 1.569", "O -1.639 -1.956 1.710", "O -2.999 -0.593 -3.197", "P -1.749 -0.245 -2.459", "O -1.744 -1.055 -1.056", "O -0.415 -0.528 -3.117", "O -1.839 1.286 -2.040", "O 0.269 2.502 -1.154", "O -3.688 -1.325 0.326", "O 1.179 -1.368 -1.339", "H 1.093 3.374 2.551", "H 1.488 4.384 1.099", "H 2.800 3.473 1.962", "H 3.343 0.474 1.976", "H 2.682 1.223 -1.672", "H -0.911 -4.140 0.133", "H 2.102 -0.526 1.871", "H -1.453 -1.422 2.499", "H -0.988 1.718 -1.684", "H -2.813 -1.164 -0.477", "H 0.620 -1.047 -2.143", "H -4.229 -2.092 0.071", "H 0.071 3.448 -1.073", "H -3.061 -1.629 1.070", "H -0.956 0.768 0.534", "H 2.038 -2.583 1.272", "H 1.823 -0.617 -1.154"], "intermediate 3": ["C 3.943 1.565 -1.126", "Sn 1.929 0.929 -1.090", "O 0.687 0.506 -2.577", "O 2.403 -1.257 -1.005", "O 0.870 0.653 0.647", "Sn -1.302 0.555 0.895", "O -1.077 1.031 2.834", "O -1.293 2.383 -0.011", "O -3.325 0.370 1.006", "O -1.332 -0.575 -0.954", "P -1.014 -1.985 -0.334", "O 0.226 -2.638 -0.867", "O -0.966 -1.597 1.183", "O -2.221 -2.963 -0.596", "O -4.420 -1.955 0.335", "O 1.025 2.967 -0.908", "O 1.558 -1.369 2.278", "H 4.317 1.499 -0.095", "H 4.495 0.890 -1.791", "H 3.963 2.600 -1.488", "H -0.112 0.093 -2.177", "H 2.992 -1.520 -0.278", "H -0.155 1.257 3.034", "H -2.059 2.504 -0.594", "H -4.072 -1.056 0.606", "H -3.672 0.768 1.820", "H 1.564 -1.832 -0.929", "H 1.286 -0.043 1.232", "H -5.075 -1.781 -0.358", "H -3.118 -2.610 -0.260", "H 0.050 2.850 -0.615", "H 0.680 -1.718 2.003", "H 1.021 3.472 -1.739", "H 2.203 -1.995 1.917"], "intermediate 4": ["C 1.237 -0.239 3.691", "Sn 0.169 -0.610 1.903", "O -1.703 -1.368 1.780", "O -0.856 1.397 1.843", "O 0.756 -0.179 0.072", "Sn 0.095 -0.975 -1.691", "O 1.947 -0.894 -2.522", "O -2.001 -0.853 -0.804", "O -0.779 -1.689 -3.374", "O -1.853 3.058 -2.694", "P -0.994 2.218 -1.652", "O 0.140 3.210 -1.212", "O -1.926 1.847 -0.530", "O -0.377 1.014 -2.365", "O 2.137 2.017 -0.156", "O 0.817 -2.740 1.564", "O 0.229 -2.888 -0.908", "H 1.736 -1.169 3.987", "H 1.966 0.555 3.479", "H 0.513 0.086 4.449", "H -1.725 -2.307 2.026", "H -1.292 1.595 0.958", "H 2.577 -0.512 -1.891", "H -2.199 0.115 -0.709", "H -1.076 -0.955 -3.933", "H 2.856 1.876 -0.790", "H 1.681 1.122 -0.056", "H -1.523 1.558 2.530", "H 0.614 -2.920 0.567", "H 0.979 2.768 -0.804", "H -1.362 3.381 -3.469", "H 1.766 -2.897 1.697", "H -2.011 -1.181 0.142", "H -0.537 -3.440 -1.127"], "saddle 4": ["C 3.957 1.534 -0.900", "Sn 1.996 0.758 -1.132", "O 0.902 0.497 -2.779", "O 2.221 -1.312 -1.132", "O 0.858 0.693 0.606", "Sn -1.260 0.729 0.872", "O -0.827 0.903 2.815", "O -1.252 2.514 -0.046", "O -3.261 0.423 1.088", "O -1.333 -0.651 -0.651", "P -1.011 -2.113 -0.193", "O 0.146 -2.685 -1.058", "O -0.746 -2.081 1.289", "O -2.226 -3.026 -0.590", "O -4.349 -1.946 0.431", "O 1.111 2.902 -1.080", "O 1.648 -1.246 2.237", "H 4.008 1.998 0.094", "H 4.667 0.702 -0.985", "H 4.121 2.280 -1.687", "H 0.462 1.317 -3.051", "H 2.841 -1.619 -0.452", "H -1.612 0.710 3.353", "H -2.096 2.718 -0.480", "H -3.995 -1.049 0.687", "H -3.604 0.822 1.905", "H 1.041 -2.105 -1.073", "H 1.258 0.021 1.239", "H -5.036 -1.773 -0.231", "H -3.107 -2.670 -0.214", "H 0.152 2.876 -0.774", "H 0.826 -1.718 1.952", "H 1.123 3.362 -1.935", "H 2.380 -1.766 1.873"]}, "notes_on_the_results": {"doubts": ["The highest point of the climb is held point 1, and no saddle, so the barrier is only a rough one."]}, "run_times": ["search by a learned potential (OrbMol-v2) plus a model of solvation (34 atoms): 769 s on 32 vCPUs (AMD EPYC).", "convergence of saddles, with the descents to their ends, by B3LYP-D4 in C-PCM water, in PySCF, 13 runs (34 atoms): 740 to 2,172 s each on 16 vCPUs (AMD EPYC, Intel Xeon).", "relaxation of the lowest candidates by B3LYP-D4 in C-PCM water, in PySCF, 8 runs (34 atoms): 676 to 1,579 s each on 16 vCPUs (AMD EPYC, Intel Xeon).", "search by a learned potential (OrbMol-v2) plus a model of solvation, 9 runs (11 to 34 atoms): 76 to 3,036 s each on 16 vCPUs (AMD EPYC, Intel Xeon).", "vibrations by B3LYP-D4 in C-PCM water, in PySCF, 30 runs (34 atoms): 699 to 3,379 s each on 32 vCPUs (AMD EPYC, Intel Xeon).", "def2-TZVPD single points in PySCF, in four functionals in SMD water, and in ωB97M-V also in C-PCM and a vacuum, 21 runs (34 atoms): 727 to 1,557 s each on 16 vCPUs (AMD EPYC, Intel Xeon).", "relaxed scan of a bond by B3LYP-D4 in C-PCM water, in PySCF (34 atoms): 1,505 s on 16 vCPUs (Intel Xeon).", "relaxation of the lowest candidates by B3LYP-D4 in C-PCM water, in PySCF, 2 runs (14 to 17 atoms): 271 to 384 s each on 8 vCPUs (AMD EPYC).", "vibrations by B3LYP-D4 in C-PCM water, in PySCF, 4 runs (14 to 17 atoms): 212 to 332 s each on 16 vCPUs (AMD EPYC, Intel Xeon).", "relaxation of the lowest candidates by B3LYP-D4 in C-PCM water, in PySCF, 4 runs (8 to 17 atoms): 66 to 276 s each on 4 vCPUs (AMD EPYC, Intel Xeon).", "def2-TZVPD single points in PySCF, in four functionals in SMD water, and in ωB97M-V also in C-PCM and a vacuum, 6 runs (8 to 17 atoms): 126 to 413 s each on 4 vCPUs (AMD EPYC, Intel Xeon).", "search by a learned potential (OrbMol-v2) plus a model of solvation (8 atoms): 161 s on 4 vCPUs (AMD EPYC).", "vibrations by B3LYP-D4 in C-PCM water, in PySCF, 2 runs (8 to 11 atoms): 79 to 174 s each on 4 vCPUs (AMD EPYC, Intel Xeon)."]}